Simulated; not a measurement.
{"formula": "NaSnN", "space_group": "P6_3mc", "property": "a calculation that gave no result", "of": {"calculation": "a switching path"}, "method": {"name": "a switching path, for the crystal as relaxed in r²SCAN+rVV10", "program": "The DFT code for the ground state"}, "notes": ["The remaining notes are on the crystal's structure and ground state.", "One of its competing phases is an azide, and r²SCAN makes azides too stable beside N₂. So an azide can seem stable though the real one would release energy by giving off N₂.", "The gap in r²SCAN+rVV10 is typically 20 to 30% too narrow, by our tests."], "structure": {"cell": {"a": 3.32, "c": 10.806}, "sites": [["Na", "2b", "1/3", "2/3", 0], ["Sn", "2a", 0, 0, 0.2443], ["N", "2b", "1/3", "2/3", 0.6456]], "relaxed_in": "r²SCAN+rVV10", "starting_structure": "a measured one from the Crystallography Open Database"}, "ground_state": {"method": "r²SCAN+rVV10", "program": "dft", "energy_above_hull_meV_per_atom": 0, "magnetic_order": "none"}, "notes_on_the_results": {"notes": ["The polarisation would be the change from a reference, a non-polar structure halfway to the reversed crystal, and each one that DFT was given couldn't be relaxed, or changed too far as it relaxed. The search found only far references, which take a large shear, or a shift of over 1.2 Å for some atom or 0.56 Å as a root mean square. A real crystal may well not switch by so long a route. Of two far references that were found, DFT was given only the one that a learned potential, PET-OMat, chose after relaxing each itself. No value here is the potential's."]}, "run_times": {"this_calculation": ["The learned potential PET-OMat, screening of polarisation-switching paths (6 atoms, 2 paths): 11 s on 4 vCPUs (Intel Xeon).", "r²SCAN+rVV10 relaxation (6 atoms, 98 k-points, 29 steps): 22 s on 4 vCPUs (AMD EPYC).", "r²SCAN+rVV10 relaxation, 3 runs (6 atoms): from 5 s (160 k-points, 8 steps) to 14 s (375 k-points, 7 steps) on 16 vCPUs, summing to 30 s.", "Together these used 10 vCPU-minutes."]}}